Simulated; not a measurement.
{"film": "amorphous InGaZnO₄ (cooled at 3 K/ps)", "defect": "one added H", "method": "Plane-wave PAW DFT in VASP 6.6.1, with the potentials In_d, Ga_d_GW, Zn, O and H, at 450 eV, in a periodic amorphous cell of about 72 metal atoms, made self-consistent at the one k-point (¼, ¼, ¼). Each run begins with a rough one in PBEsol, which in a charged cell gives a BRMIX warning, as it starts from neutral atoms. Every run is a single point at a structure that r²SCAN relaxed in our DFT code, in a cell that a learned potential had quenched. A defect's structure is a minimum from a search about one site. It needn't be the lowest there, nor its charge the stable one. The cell has one defect for about 100 O, and a uniform background cancels any charge. Its O are matched to the perfect film's by the least movement, which also names any vacant site, and a distance from the defect is from the nearest of that site and its H. The O K edge is the absorption of X-rays by one O's 1s electron, in the dipole approximation, as the mean of three polarisations. The cell is made self-consistent, without spin, with a whole 1s electron or half of one taken from that O and from the cell, in the meta-GGA r²SCAN or LAK. With that density held, the empty levels are found at four special k-points. A line's energy is its level, plus the cost in total energy of the whole hole in the same functional, plus one constant for each method, which puts crystalline ZnO's highest peak at 537.6 eV, the median of seven published spectra, which span 1.1 eV. Lines are Gaussians, 1 eV wide at half height, and there are no vibrations or excitations of a second electron. Everything is for 528 to 548 eV. The edge is where the cross-section first reaches 0.25 Mb, the mean energy is weighted by it, and a peak is a maximum that stands out by 3% of the highest. An initial-state shift is the depth of r²SCAN's 1s level with no hole, less the mean in the perfect cell. For that, the levels of the half of the atoms that lie furthest from the defect are aligned with the perfect cell's. The O is the hydroxyl's, or at a vacancy the one within 4 Å whose level the vacancy changes most, up or down. It's compared with the O at the same site of the perfect film. A film's spectrum would be the mean over all its O. The initial-state shifts aren't corrected for the charged defect's periodic images or background. In, Ga and Zn count as bonded to O within 2.65, 2.35 and 2.5 Å, and to H within 2.45, 2.2 and 2.25, and H to O within 1.3.", "film's_making": "The film is modelled by 8 cubic, periodic and stoichiometric cells of 168 atoms, with no surface and no hydrogen of their own. A learned potential cooled each from a melt, at 3 K/ps from 1,900 to 700 K, at no pressure. r²SCAN relaxed the cells to zero pressure, though a cube keeps a shear stress of about 1 GPa, and aged them: it put a vacancy (neutral, and +2) or a proton at each O, or a hydride beside each metal atom, relaxed, undid that and relaxed again, and kept any form that was over 0.04 eV lower with no O–O or metal–metal bond. A wider search can still find lower ones. A sputtered or ALD film isn't made so, and its structure may differ.", "known_errors": "At three sites in r²SCAN with a whole hole, a 3×3×3 mesh in place of the four k-points changed the cross-section by 1% on average, and moved the edge and peaks by at most 0.1 eV, though a faint peak can come or go. No larger cell was tried, and no second code has repeated a spectrum.", "lab_check": "Six measured peaks of crystalline β-Ga₂O₃, In₂O₃ and Mg(OH)₂ were compared with our nearest ones. On the scale that we had fixed beforehand, from the highest peaks of ZnO and MgO, r²SCAN's with a whole hole were 1.0 eV off on average, or 30% of the peaks' spacing, which misses our bar of 15%. That matched different peaks of MgO, so after seeing the spectra we set the scale here on ZnO alone. On it the miss is 0.5 eV (15%) with a whole hole in either functional, which is no fresh test. Half a hole does as well on the oxides, but gives no separate first peak in the hydroxide. The heights weren't checked, and we found no measured spectrum of a film like these or of a defect.", "series": "O K edges: added H atoms in amorphous InGaZnO₄ (cooled at 3 K/ps)", "cell": {"name": "cell 6, site 91", "atoms_with_no_defect": "In24 Ga24 Zn24 O96", "side_Å": 12.9, "film's_density_g/cm³": 5.88}, "charge": "+1", "hydrogen_is": "a hydroxyl", "atoms_within_4_Å_of_the_defect_or_described_below,_by_their_numbers_in_this_cell,_xyz_in_Å": "H 168: 0.00 0.00 0.00; O 95: 0.44 -0.83 0.25; O 91: 0.90 1.81 -0.06; Ga 24: 2.10 0.75 0.92; Zn 53: -1.21 -2.08 0.65; In 0: 1.77 -1.41 -1.36; O 131: -1.69 -0.68 1.94; O 111: 1.06 0.90 2.52; In 8: 0.28 -0.98 2.89; Zn 71: 1.41 2.04 -1.89; Zn 69: -2.97 0.47 0.97; O 104: 0.15 -2.30 -2.26; O 101: 3.25 -0.24 -0.17; O 107: -1.91 1.02 -2.52; In 19: 0.11 3.05 1.41; O 136: 2.24 0.24 -2.55; O 105: -1.83 2.34 1.93; O 160: -3.30 -1.21 -0.61; O 102: -0.06 -2.98 2.22; O 143: 2.30 -1.77 2.54; Ga 42: -3.30 -0.20 -2.18", "O": "atom 95", "is": "a hydroxyl's O", "neighbours_(and_how_many_O_each_metal_has)": "Zn at 2.10 Å (4 O), In at 2.17 Å (5 O), In at 2.65 Å (6 O); H at 0.974 Å", "from_the_defect_Å": 0.97, "in_the_perfect_film": "Ga at 1.96 Å (5 O), Zn at 2.04 Å (4 O), In at 2.09 Å (5 O), In at 2.47 Å (6 O)", "moved_from_there_Å": 0.31, "initial-state_shift_in_r²SCAN_eV": 0.9, "of_which_the_change_from_the_perfect_film_eV": 1.42, "absorption_in_the_perfect_film": {"cross-section_in_Mb_at_every_0.5_eV_from_528_eV": {"r²SCAN, whole hole": "0.00 0.00 0.00 0.00 0.00 0.02 0.08 0.19 0.31 0.44 0.65 0.96 1.18 1.08 0.80 0.63 0.60 0.65 0.75 0.78 0.73 0.73 0.71 0.63 0.59 0.62 0.57 0.48 0.44 0.44 0.43 0.40 0.36 0.35 0.34 0.35 0.36 0.34 0.32 0.31 0.31", "r²SCAN, half a hole": "0.00 0.00 0.00 0.00 0.02 0.06 0.13 0.21 0.28 0.38 0.57 0.85 1.08 1.08 0.98 0.80 0.70 0.78 0.88 0.88 0.91 0.98 0.88 0.75 0.76 0.80 0.73 0.61 0.56 0.57 0.55 0.50 0.46 0.44 0.44 0.44 0.41 0.38 0.36 0.37 0.35", "LAK, whole hole": "0.00 0.00 0.00 0.00 0.01 0.03 0.10 0.20 0.32 0.47 0.68 0.97 1.14 1.01 0.75 0.60 0.57 0.63 0.72 0.75 0.72 0.72 0.70 0.62 0.57 0.58 0.55 0.47 0.43 0.44 0.42 0.39 0.35 0.34 0.33 0.34 0.35 0.33 0.31 0.30 0.29"}, "peaks_in_eV_(and_Mb)": {"r²SCAN, whole hole": "534.1 (1.18), 537.4 (0.79)", "r²SCAN, half a hole": "534.2 (1.10), 538.5 (0.98), 540.4 (0.80)", "LAK, whole hole": "534.0 (1.14), 537.4 (0.75)"}, "edge_eV": {"r²SCAN, whole hole": 531.76, "r²SCAN, half a hole": 531.82, "LAK, whole hole": 531.71}, "mean_energy_eV": {"r²SCAN, whole hole": 538.5, "r²SCAN, half a hole": 538.8, "LAK, whole hole": 538.46}}, "absorption_with_the_defect": {"cross-section_in_Mb_at_every_0.5_eV_from_528_eV": {"r²SCAN, whole hole": "0.00 0.00 0.00 0.00 0.00 0.00 0.00 0.00 0.01 0.04 0.11 0.23 0.46 0.78 1.04 1.22 1.29 1.17 0.98 0.91 0.93 0.96 1.01 0.97 0.78 0.71 0.64 0.52 0.44 0.41 0.37 0.36 0.36 0.32 0.32 0.32 0.36 0.41 0.42 0.39 0.37", "r²SCAN, half a hole": "0.00 0.00 0.00 0.00 0.00 0.00 0.00 0.00 0.02 0.06 0.12 0.19 0.30 0.45 0.68 0.93 1.05 1.03 0.97 0.91 0.94 1.03 1.17 1.26 1.25 1.19 0.97 0.77 0.67 0.57 0.51 0.49 0.43 0.41 0.39 0.40 0.46 0.50 0.49 0.46 0.44", "LAK, whole hole": "0.00 0.00 0.00 0.00 0.00 0.00 0.00 0.00 0.02 0.06 0.13 0.27 0.53 0.86 1.03 1.14 1.23 1.14 0.95 0.86 0.88 0.93 0.96 0.92 0.75 0.68 0.63 0.52 0.44 0.42 0.39 0.36 0.36 0.33 0.32 0.33 0.36 0.41 0.41 0.37 0.35"}, "peaks_in_eV_(and_Mb)": {"r²SCAN, whole hole": "535.9 (1.29), 539.2 (1.02), 546.7 (0.42)", "r²SCAN, half a hole": "536.1 (1.05), 539.5 (1.26), 546.6 (0.50)", "LAK, whole hole": "536.0 (1.23), 539.1 (0.97), 546.7 (0.41)"}, "edge_eV": {"r²SCAN, whole hole": 533.54, "r²SCAN, half a hole": 533.78, "LAK, whole hole": 533.45}, "mean_energy_eV": {"r²SCAN, whole hole": 539.22, "r²SCAN, half a hole": 539.92, "LAK, whole hole": 539.19}}, "change_from_the_perfect_film_eV": {"edge": {"r²SCAN, whole hole": 1.78, "r²SCAN, half a hole": 1.96, "LAK, whole hole": 1.74}, "mean energy": {"r²SCAN, whole hole": 0.73, "r²SCAN, half a hole": 1.12, "LAK, whole hole": 0.74}}, "run_times": ["r²SCAN ground state, with core levels and field gradients, in VASP, 2 runs (168 to 169 atoms): 799 to 923 s each on 16 vCPUs (AMD EPYC).", "r²SCAN single point with a core hole, and its absorption at that density, in VASP, 2 runs (168 to 169 atoms): 2,212 to 2,631 s each on 16 vCPUs (AMD EPYC, Intel Xeon).", "r²SCAN single point with half a core hole, and its absorption at that density, in VASP, 2 runs (168 to 169 atoms): 1,907 to 6,651 s each on 16 vCPUs (AMD EPYC, Intel Xeon).", "LAK single point with a core hole, and its absorption at that density, in VASP, 2 runs (168 to 169 atoms): 2,241 to 2,499 s each on 16 vCPUs (AMD EPYC, Intel Xeon).", "LAK ground state, with core levels and field gradients, in VASP, 2 runs (168 to 169 atoms): 735 to 1,612 s each on 16 vCPUs (AMD EPYC)."]}